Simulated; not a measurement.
{"formula": "C6H38B2MgN18", "space_group": "R-3", "property": "refractive index and optical absorption", "method": {"name": "r²SCAN+rVV10 by independent particles, moved to HSE06's gap, without excitons, local fields, phonons or spin–orbit coupling", "program": "dft", "known_error": "In our tests on three crystals of molecules or rare-gas atoms the refractive index was 6 to 9% too high, partly because their relaxed cells are denser than the measured ones."}, "notes": ["The onsets rest on HSE06's gap, which is too narrow in such crystals, and leave out excitons, which lower a real edge and so take back much of that error, or reverse it. In our two tests, that gap lay 0.3 and 0.4 eV above the measured edge of absorption.", "The remaining notes are on the crystal's structure and ground state.", "In a crystal of molecules, the gap in r²SCAN+rVV10 was typically 35 to 45% narrower than by G₀W₀ in our tests."], "values": {"refractive_index_at_long_wavelengths": 1.62, "electronic_permittivity": 2.64, "refractive_index_at_589_nm": 1.64, "refractive_index_at_589_nm_by_polarisation": {"across c": 1.64, "along c": 1.66}, "birefringence_at_long_wavelengths": 0.024, "birefringence_at_589_nm": 0.023, "abbe_number": 45, "onset_of_direct_absorption_at_1_per_μm_eV": 6.52, "onset_above_band_gap_eV": 0.21, "onset_of_direct_absorption_at_10_per_μm_eV": 6.65, "direct_absorption_at_589_nm_per_μm": 0, "efficiency_of_an_ideal_solar_cell_0.5_μm_thick_by_direct_absorption_percent": 0.0}, "structure": {"cell": {"a": 11.529, "c": 13.854}, "sites": [["Mg", "3a", 0, 0, 0], ["B", "6c", 0, 0, 0.3267], ["C", "18f", 0.0449, 0.4522, 0.7573], ["N", "18f", 0.0185, 0.1587, 0.0988], ["N", "18f", 0.012, 0.5697, 0.3323], ["N", "18f", 0.0416, 0.6068, 0.1678], ["H", "6c", 0, 0, 0.4147], ["H", "18f", 0.0019, 0.6148, 0.1044], ["H", "18f", 0.001, 0.8706, 0.831], ["H", "18f", 0.027, 0.916, 0.2966], ["H", "18f", 0.021, 0.222, 0.4834], ["H", "18f", 0.0484, 0.5031, 0.6199], ["H", "18f", 0.0738, 0.85, 0.6674]], "relaxed_in": "r²SCAN+rVV10", "starting_structure": "a calculated one from the Materials Cloud three-dimensional crystals database, as copied in the data set Massive Atomic Diversity"}, "ground_state": {"method": "r²SCAN+rVV10", "program": "dft", "energy_above_hull_meV_per_atom": 128, "magnetic_order": "none"}, "notes_on_the_results": {"notes": ["Every transition is moved up by 1.09 eV, which makes the least direct gap 6.44 eV, as in HSE06. The band gap in HSE06 is 6.31 eV, and without phonons nothing is absorbed between the two.", "The transition across r²SCAN+rVV10's least direct gap, at Γ, is forbidden or nearly so: its Kane energy 2|p|²/m is under 0.01 eV. The first transition at that point whose mean Kane energy is 1 eV or more lies 0.55 eV higher.", "The polarisations' onsets lie close together: their spread, from where one reaches 1 per μm to where all do, is 0.03 eV.", "Up to 13 eV, the mean ε₂, smoothed by 0.1 eV, has peaks of 3.6 at 7.0 eV, 3.7 at 7.5 eV and 2.5 at 10.4 eV."]}, "run_times": {"this_property": ["HSE06 single point with band energies (65 atoms, 3×3×3 k-mesh, bands at 3 k-points): 27 s on 16 vCPUs (Intel Xeon 6975P-C).", "r²SCAN+rVV10 single point with independent-particle optics (65 atoms, 32 k-points, 225 bands, k·p interpolation between the k-points): 35 s on 16 vCPUs (Intel Xeon).", "r²SCAN+rVV10 single point with independent-particle optics (65 atoms, 32 k-points, 1 k-point for the optics, 99 empty bands): 31 s on 16 vCPUs (Intel Xeon).", "Together these used 25 vCPU-minutes."]}}